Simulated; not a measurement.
{"fragment": "SiHCl2", "formula": "SiHCl2", "face": "CoSi(100)", "about": "Part of a network of reactions for the thermal atomic layer deposition of CoSi on itself. The slab was cut from the crystal at rev-vdW-DF2's lattice (a = 4.419 Å), and is 7.5 Å thick, with its lowest 50% of atoms held and Co and Si outermost. In rev-vdW-DF2 it had the lowest surface energy, by only 1 to 3%, of 29 endings of 6 low-index faces that aren't polar, each in its smallest cell, at chemical potentials midway between those of the film's equilibria with its two neighbouring solids. In rev-vdW-DF2's tests of this slab with Cl, CO and an adatom, a finer k-mesh than the energies' moved an energy of adsorption by up to 0.008 eV (0.5%), a wider cell (where the site was the same) by 0.005 eV (0.3%), and more held layers by 0.01 eV (0.7%), where the percentages are of those energies' mean size. The clean slab has no moment in rev-vdW-DF2, but r²SCAN+rVV10 has a magnetic state that is 20 meV an atom lower, which isn't used.", "method": "Plane-wave PAW DFT. rev-vdW-DF2 made the structures and vibrations, from starts that learned potentials proposed, and r²SCAN+rVV10, optB88-vdW and RPBE are single points on those structures. optB88-vdW is close kin to rev-vdW-DF2, so their agreement shows little, and RPBE has no dispersion, so it binds large fragments too weakly. A star marks what is adsorbed. Each fragment is alone in its cell on a clean face, where a film that grows is crowded and rough. Energies are electronic, with no zero-point energy unless they say so. The slab is Co48Si48, with its lowest 48 atoms held, in a cell of 1.17 nm² by 25 Å, with a dipole correction. Its k-mesh is 2×2 shifted for structures and 3×3 for energies, which are extrapolated from a Gaussian smearing of 0.2 eV. Each energy had a search for lower electronic states. rev-vdW-DF2's also tested for a magnet, and the other methods have spin only where it found one. Free molecules and solids were relaxed in rev-vdW-DF2 too, in cells and meshes of their own, and each method has one cutoff for them and the slab. Atoms count as bonded within 1.22 times the sum of their covalent radii plus 0.1 Å, and hollows of different stacking aren't told apart. Wavenumbers are with the slab held still, so by the reduced mass the stretch of a bond to one of its atoms is too low, by up to about half where that atom is much the lighter.", "search": "The learned potential PET-MAD relaxed 112 starts, which were made by docking it at random sites. It then tried 64 changes to the lowest. Another learned potential relaxed 144 more starts. DFT relaxed 5 of the proposed structures.", "known_errors": ["Against 9 binding energies of H, O and small molecules on Ru, Rh and Ir, derived from measurements, the mean absolute error was 0.33 eV (29% of the mean size) in rev-vdW-DF2, 0.49 (43%) in r²SCAN+rVV10, 0.33 (29%) in optB88-vdW and 0.29 (25%) in RPBE. In rev-vdW-DF2, all of them were too strong. RPBE's error is mostly that of NH₃ and two alkanes, which it binds too weakly or not at all. In rev-vdW-DF2, 7 differences between them of over 0.2 eV (0.61 on average) were 25% off, and 100% had the right sign. So rev-vdW-DF2 missed our pass mark (0.2 eV and 25%, with differences under 50% off and 85% right in sign). Trends between faces are barely tested. No measured case had a halogen, a precursor or a large ligand, or was on Mo or a compound.", "A random 75 early fragments were searched again, about three times as hard and from another seed. In rev-vdW-DF2 that found a state over 0.1 eV lower (3% of a mean formation energy) in 6 of them, by at most 0.8 eV. The larger ones among them had had about 50 to 65 starts on PET-MAD, where later ones have 112."], "first_starts_that_became_something_else_on_PET-MAD": {"SiCl2* + H*": 4, "SiHCl* + Cl*": 2}, "formation_energy_eV": {"reaction": "2 HCl(g) + SiH4(g) → SiHCl2* + 2.5 H2(g)", "rev-vdW-DF2": -3.11, "r²SCAN+rVV10": -3.41, "optB88-vdW": -2.99, "RPBE": -2.01, "range": "1.40 eV, 49% of their mean size (0.42 eV without RPBE)", "signs": "agree"}, "in_rev-vdW-DF2": {"bonded": "Si to 2 Co and 3 Si; H to 1 Co; Cl to 1 Co", "bonds_to_the_slab_Å": {"Si2–Co(s)": [2.23, 2.28], "Si2–Si(s)": [2.78, 2.79, 2.92], "H3–Co(s)": [1.59], "Cl4–Co(s)": [2.46]}, "own_bonds_Å": {"Cl1–Si2": 2.08, "Si2–H3": 1.74, "Si2–Cl4": 2.25}, "bader_charge_e": -0.15, "bader_charges_e": {"Cl1": -0.73, "Si2": 1.64, "H3": -0.41, "Cl4": -0.65}, "work_function_eV": {"clean": 4.79, "with_it": 4.97}, "d_band_centre_of_the_bonded_atoms_when_clean_eV": -1.15, "largest_move_of_a_slab_atom_Å": 0.22, "wavenumbers_cm-1": "67 71 98 148 165 215 264 339 514 527 895 1649", "poses_and_their_eV_above_it_on_the_structures_mesh": [["Si to 2 Co and 3 Si; H to 1 Co; Cl to 1 Co", 0.0], ["Cl to 1 Co; Si to 2 Co and 2 Si; H to 1 Co", 0.08], ["Si to 1 Co; Cl to 1 Co", 0.19], ["Si to 1 Co and 1 Si; H to 1 Co", 0.27], ["Cl to 1 Co (×2); Si to 2 Co and 2 Si", 0.34]], "structure_Å": "Cl1 0.00 0.00 3.05; Si2 -0.44 1.14 1.37; H3 -2.14 1.40 1.62; Cl4 0.22 3.14 2.18; Co(s) 0.26 0.59 -0.72; Si(s) -0.85 2.80 -0.84; Si(s) 1.93 2.08 -0.06; Si(s) -1.34 -1.08 -0.03; Co(s) -2.24 1.15 0.05; Co(s) 0.76 4.17 0.01"}, "run_times": ["a search for a fragment's poses with the learned potential PET-MAD (100 atoms): 663 s on 16 vCPUs (AMD EPYC).", "relaxations with a learned potential, and not DFT (100 atoms): 14 s on one shared H100.", "rev-vdW-DF2 relaxation of a slab, 6 runs (96 to 100 atoms): 26 to 148 s each on 16 vCPUs (AMD EPYC).", "rev-vdW-DF2 single point on a slab, with a search for lower electronic states, 4 runs (96 to 100 atoms): 18 to 634 s each on 16 vCPUs (AMD EPYC).", "r²SCAN+rVV10 single point on a slab, with a search for lower electronic states, 2 runs (96 to 100 atoms): 150 to 173 s each on 16 vCPUs (AMD EPYC).", "optB88-vdW single point on a slab, with a search for lower electronic states, 2 runs (96 to 100 atoms): 42 to 75 s each on 16 vCPUs (AMD EPYC).", "RPBE single point on a slab, with a search for lower electronic states, 2 runs (96 to 100 atoms): 36 to 69 s each on 16 vCPUs (AMD EPYC, Intel Xeon).", "rev-vdW-DF2 force constants of an adsorbate by finite differences in the DFT code (100 atoms): 473 s on 16 vCPUs (AMD EPYC)."]}